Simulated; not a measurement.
{"formula": "Sc3AgN", "space_group": "I4/mcm", "property": "surface energy and work function", "of": {"face": "(1 0 1)", "terminations": ["Sc, with ScAg at 0.24 Å beneath it as cut", "N, with Sc at 1.03 Å beneath it as cut"]}, "method": {"name": "r²SCAN on a slab", "program": "dft", "known_error": "In our r²SCAN tests, work functions were 0.2 eV too low on average and up to 0.7 (37 faces of 16 crystals), and five elements' mean surface energies within 21% of measurement; compounds' are untested."}, "notes": ["The surface stress is rough: in our test on one face of a metal, it went from 0.8 to 1.9 N/m with the mesh and the thickness.", "The cut breaks 20.8 Sc–Sc (3.15 to 3.57 Å), 17.8 Sc–Ag (2.85 to 3.43 Å) and 8.9 Sc–N (2.23 Å) bonds per nm², for the two new faces together.", "The slab's two sides differ, so its energy and stress are their means, and any pair of numbers is in the order of the terminations.", "The slab is bare and stoichiometric. A learned potential (PET-OMat) chose its cut and starting positions, from which r²SCAN relaxed it, with its middle held. A reconstruction may have been missed, and no other thickness was tried."], "structure": {"cell": {"a": 6.201, "c": 8.92}, "sites": [["Sc", "4a", 0, 0, 0.25], ["Sc", "8h", 0.2033, 0.7033, 0], ["Ag", "4b", 0, 0.5, 0.25], ["N", "4c", 0, 0, 0]], "relaxed_in": "r²SCAN", "starting_structure": "a calculated one from the Open Quantum Materials Database", "slab": {"atoms": 30, "thickness_A": 15.3, "surface_cell": {"a": 6.2, "b": 6.25, "gamma": 119.7}}}, "values": {"mean_surface_energy_J_per_m2": 1.9, "work_function_eV": [3.86, 4.15], "mean_tensile_surface_stress_averaged_over_directions_N_per_m": -0.4, "outer_atoms_move_out_from_slab_middle_A": [{"Sc": 0.13}, {"N": -0.47}]}, "ground_state": {"method": "r²SCAN", "program": "dft", "energy_above_hull_meV_per_atom": 0, "magnetic_order": "none"}, "notes_on_the_results": {"notes": ["Another cut of this face gives 1.83 J/m².", "The remaining notes are on the crystal's structure and ground state.", "The crystal's relaxation began in space group C2/c with 10 atoms in the primitive cell, and ended within 0.03 Å of the higher symmetry of space group I4/mcm."]}, "run_times": {"this_property": ["The learned potential PET-OMat, first guess at the structure, which DFT may not use (10 atoms): 6 s on 4 vCPUs (AMD EPYC).", "The learned potential PET-OMat, screening and relaxations of candidate slabs, 3 runs (at most 112 atoms): from 48 s (1 face) to 3.0 min (12 faces) on 16 vCPUs, summing to 4.7 min.", "r²SCAN relaxation in a fixed cell (30 atoms, 36 k-points, cell with vacuum, 4 steps): 3.7 min on 4 vCPUs (Intel Xeon 6975P-C).", "r²SCAN relaxation in a fixed cell, 3 runs (cell with vacuum): from 2.3 min (30 atoms, 36 k-points, 7 steps) to 4.5 min (60 atoms, 24 k-points, 6 steps) on 16 vCPUs (Intel Xeon), summing to 9.4 min.", "r²SCAN single point, 3 runs: from 96 s (10 atoms, 1,215 k-points) to 4.5 min (30 atoms, 81 k-points, cell with vacuum) on 4 vCPUs (Intel Xeon 6975P-C), summing to 7.8 min.", "r²SCAN single point, 5 runs: from 62 s (10 atoms, 1,053 k-points) to 2.7 min (60 atoms, 45 k-points, cell with vacuum) on 16 vCPUs (Intel Xeon), summing to 9.3 min.", "Together these used 7.0 vCPU-hours.", "These runs were for 4 cuts of its faces together."]}}